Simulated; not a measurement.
{"formula": "KPbVO4", "space_group": "Pnma", "property": "elastic stiffness", "method": {"name": "r²SCAN, from the stresses under small strains with the atoms relaxed, at 0 K", "program": "dft", "known_error": "In our tests of r²SCAN on semiconductors and insulators without moments, the bulk modulus was typically 6% from the measured one (167 crystals), and the shear modulus 4%, mostly too high (57)."}, "notes": ["The values leave out spin–orbit coupling.", "The remaining notes are on the crystal's structure and ground state.", "In a chromate or an alkali metal's vanadate, the gap in r²SCAN can be too wide, as four were by 15 to 23% in our tests.", "With spin–orbit coupling a gap in r²SCAN is usually too narrow, so it needn't be nearer the real one than the gap without."], "caution": "Some of these results are doubtful; see the notes after them.", "structure": {"cell": {"a": 7.733, "b": 5.769, "c": 10.105}, "sites": [["K", "4c", 0.1839, 0.25, 0.0951], ["Pb", "4c", 0.0114, 0.25, 0.7178], ["V", "4c", 0.2502, 0.25, 0.4222], ["O", "4c", 0.0386, 0.25, 0.3859], ["O", "4c", 0.2764, 0.25, 0.5936], ["O", "8d", 0.1538, 0.5066, 0.8581]], "relaxed_in": "r²SCAN", "starting_structure": "a calculated one from the Materials Project"}, "values": {"bulk_modulus_GPa": null, "shear_modulus_GPa": null, "young_modulus_GPa": null, "poisson_ratio": null, "elastically_stable": null, "elastic_constants_GPa": null, "density_g_per_cm3": 5.32}, "ground_state": {"method": "r²SCAN", "program": "dft", "energy_above_hull_meV_per_atom": 0, "magnetic_order": "none"}, "notes_on_the_results": {"notes": ["Two cells with opposite strains lie on average 0.07 meV per atom lower than they would if their stress were linear in the strain, so the stresses give no reliable elastic constants. That happens where the structure is a shallow saddle at 0 K, so that a small strain of either sign tips its atoms off their places.", "A linear fit to the stresses all the same gives, in GPa, C₁₁ = 66.9, C₁₂ = 19.5, C₁₃ = 17.8, C₂₂ = 82.7, C₂₃ = 28.8, C₃₃ = 63.1, C₄₄ = −10.5, C₅₅ = 30.1, C₆₆ = 5.3 (atoms relaxed under strains of about 1%, x along a and y in the plane of a and b). By those the crystal would be mechanically unstable, but such a fit can't show that it is. These numbers may be far off, and don't count as results."]}, "run_times": {"this_property": ["r²SCAN relaxation in a fixed cell for the elastic constants, 7 runs (28 atoms, 54 k-points): from 17 s (2 steps) to 49 s (7 steps) on 16 vCPUs (AMD EPYC), summing to 3.9 min."]}}